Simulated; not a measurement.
{"material": "amorphous Si₅₂Y₄₂Al₆ oxynitride with 12% N", "family": "silicate, aluminate and oxynitride glasses", "design": {"Al": 6, "Mg": 0, "Sr": 0, "La": 0, "Y": 42, "Sc": 0, "Ta": 0, "Ti": 0, "nitrogen": 12}, "nominal_atomic_percent": {"Si": 19.55, "Y": 15.79, "Al": 2.25, "O": 54.92, "N": 7.49}, "method": "A learned potential (a NEP fitted to r²SCAN) cooled 16 melts of about 399 atoms from 3840 K at 7 K/ps in LAMMPS. Anions were kept from pairing in the melts, and any percentage of N in the name is of the anions. The densities and neighbours are the potential's, at 300 K, over the 16 that stayed amorphous. The mean coordination counts the anions around a cation, which lie within 2.4 Å of Al, 2.1 Å of Si and 3 Å of Y, or 0.1 Å more for nitrogen. The neighbours are counted in the same way. The rest are means over small cells, which the potential quenched faster. r²SCAN in the DFT code relaxed the atoms without spin, in a cell whose volume the potential had set, and HSE06 was run on the result. A gap lies between a cell's highest filled and lowest empty levels at Γ, so tail and defect states count. The formation energy is from the elements' crystals and O₂ and N₂ molecules, with no correction. The quench is many orders of magnitude faster than any real melt's, and the glass has no hydrogen or pores, so a deposited film may be denser or lighter. This composition may crystallise, unmix or lose nitrogen when it is really melted.", "check_against_measurements": {"summary": "This method's density was compared with 56 measurements on bulk silicate, aluminate and oxynitride glasses, of which 23 were new after the potential's last refit. It was 4% low on average and 11% low at worst, in the only glass with Ta, and a change between two glasses was off by 3.7% (root mean square). Only one glass had Ti, and every one with nitrogen also had Mg, Sr, Sc, Y or La. The number density is the same quantity over the known mean mass, so it has the same errors. No deposited film was compared, and nor was any gap, formation energy or coordination number.", "properties": {"density": {"bar": "met", "least_change_taken_as_resolved": "8%"}, "number density": {"bar": "met", "least_change_taken_as_resolved": "8%"}}}, "density_g_per_cm3": {"mean": 3.753, "standard_error": 0.01}, "atoms_per_nm3": {"mean": 75.404, "standard_error": 0.195}, "mean_coordination": {"mean": 5.127, "standard_error": 0.008}, "formation_energy_ev_per_atom": {"mean": -3.062, "standard_error": 0.015}, "r2scan_gap_ev": {"mean": 4.181, "standard_error": 0.099}, "hse06_gap_ev": {"mean": 5.096, "standard_error": 0.108}, "each_glass_density_g_per_cm3": [3.769, 3.703, 3.741, 3.764, 3.784, 3.707, 3.711, 3.811, 3.775, 3.668, 3.767, 3.803, 3.739, 3.758, 3.765, 3.781], "neighbours": {"Al": {"O": {"number": 3.764, "distance_angstrom": 1.802}, "N": {"number": 0.472, "distance_angstrom": 1.885}}, "Si": {"O": {"number": 3.191, "distance_angstrom": 1.644}, "N": {"number": 0.813, "distance_angstrom": 1.71}}, "Y": {"O": {"number": 6.032, "distance_angstrom": 2.376}, "N": {"number": 0.613, "distance_angstrom": 2.509}}}, "small_cells": {"asked": 6, "relaxed": 6, "with_hse06": 6, "whose_relaxation_ended_early": 0, "with_crystalline_order": 0}, "run_times": ["a learned potential's quench at 7 K/ps in LAMMPS, 4 melts to a run, 4 runs (399 atoms): 3,751 to 3,900 s each on 4 vCPUs (AMD EPYC).", "a learned potential's quench of 6 small cells in LAMMPS (80 atoms): 214 s on 4 vCPUs (AMD EPYC).", "r²SCAN relaxation, 6 runs (77 to 80 atoms): 21 to 57 s each on 16 vCPUs (AMD EPYC, Intel Xeon).", "r²SCAN single point, 6 runs (77 to 80 atoms): 7 to 15 s each on 16 vCPUs (AMD EPYC, Intel Xeon).", "HSE06 single point, 6 runs (77 to 80 atoms): 12 to 33 s each on 16 vCPUs (AMD EPYC, Intel Xeon)."]}